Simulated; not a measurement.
{"formula": "BaAg2Zn", "space_group": "R3m", "property": "orbital make-up of the electronic states", "method": {"name": "r²SCAN, with Löwdin's projections of the states", "program": "our DFT code", "known_error": "In our tests on 61 crystals, our DFT code and VASP agreed within 0.05 eV on a centre and 1 point on a share nine times in ten, but another choice of orbitals often changes a share by 10 to 60% of itself, and typically moves a centre by 0.1 eV, or by 0.3 for an early metal's d and 0.7 for a metal's p."}, "notes": ["Our DFT code projects the states on free atoms' orbitals, made orthogonal by Löwdin's method, and our own script averages over energy, so counts and shares are approximate.", "A shell's centre is the mean energy of the middle 80% of its filled states, over all its element's atoms, and its marks are the means around their 10% and 90% points. Its count includes its share of the bonds, so a formally empty shell has one too.", "In our tests against measurement (in arXiv:1505.05245 and arXiv:2007.11150), r²SCAN put the d states of Zn and Cd 1.6 to 3.2 eV too high.", "Energies are from the Fermi level, and states are counted down to −12 eV, or −17 for Ba 5p and Zn 3d. A shell may have gaps between its marks, so its centre is a mean and needn't be a level. Weight in a distant band can pull a mark far out, and the centre too.", "Densities of states are of both spins, and are converged to about 5%, except beside narrow peaks and in dips. Those at the Fermi level are averaged over about 0.1 eV, so beside a steep edge they take in its tail.", "The empty d shell of Ba is projected on for the shares, and not for the counts.", "The d shell of Ba is wide enough to take in part of the neighbours' states, so its weight at the Fermi level can be too high.", "These states are calculated without spin–orbit coupling, which would split Ba 5p."], "caution": "Some of these results are doubtful; see the notes after them.", "values": {"filled_shells": {"Ba 5p": {"electrons_per_atom": 6.0, "centre_eV": -14.38, "lower_mark_eV": -14.5, "upper_mark_eV": -14.3}, "Ag 4d": {"electrons_per_atom": 9.9, "centre_eV": -5.05, "lower_mark_eV": -6.0, "upper_mark_eV": -4.2}, "Zn 3d": {"electrons_per_atom": 10.0, "centre_eV": -7.64, "lower_mark_eV": -7.7, "upper_mark_eV": -7.3}}, "states_at_the_fermi_level_per_eV_per_atom": 0.5, "mean_states_per_eV_per_atom_in_ranges_from_the_fermi_level": {"−1.5 to 0 eV": 0.34, "−0.3 to 0 eV": 0.35, "0 to 0.3 eV": 0.63, "0 to 1.5 eV": 0.69}, "shares_at_the_fermi_level_percent": {"Ba 5d": 41, "Ag 4d": 4, "the rest": 55}, "states_at_the_fermi_level_per_eV_per_atom_of_its_element": {"Ba 5d": 0.82, "Ag 4d": 0.037, "Zn 3d": 0.005}}, "structure": {"cell": {"a": 4.659, "c": 16.9}, "sites": [["Ba", "3a", 0, 0, 0], ["Ag", "3a", 0, 0, 0.1955], ["Ag", "3a", 0, 0, 0.4869], ["Zn", "3a", 0, 0, 0.8028]], "relaxed_in": "r²SCAN", "starting_structure": "a calculated one from the Alexandria database"}, "ground_state": {"method": "r²SCAN", "program": "our DFT code", "energy_above_hull_meV_per_atom": 61, "magnetic_order": "none"}, "notes_on_the_results": {"notes": ["Within 1.5 eV of the Fermi level the density of states, per eV and atom and averaged over about 0.1 eV, is highest (0.97) at +0.75 eV. It stays above half of that from −0.03 to +1.08 eV. Within 1.5 eV of the Fermi level it is lowest (0.29) at −0.55 eV.", "The rest of the states lies in shells that aren't named, such as most elements' outer s, or in no orbital, as between the atoms. At the Fermi level it is so large that the named shells are a poor description. Most metals' empty p shells aren't projected on, so their neighbours' counts and shares take in part of that weight.", "The remaining notes are on the crystal's structure and ground state.", "Another structure of this formula, one from OQMD in space group R-3m, lies 15 meV per atom below the crystal."]}, "run_times": {"this_property": ["Our DFT code, r²SCAN single point with density of states, 2 runs (4 atoms, 9×9×9 k-mesh, 17×17×17 k-mesh for the density of states): 24 to 29 s each on 16 vCPUs (Intel Xeon).", "Of these, the runs added for the analysis of the shells (methods run: r²SCAN) used 7.7 vCPU-minutes.", "Of these, the runs added for the analysis of the Fermi level (methods run: r²SCAN) used 6.4 vCPU-minutes.", "A calculation may also rest on runs that weren't added for it."]}}